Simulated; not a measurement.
{"series": "Mg adatoms on faces of Ru", "what_changes": "the face", "about": "These values are gathered from the members' own records, and the series may have further members that aren't given here. A pair of members is compared in the methods that have both. The methods disagree on it if two put it in opposite orders, each by more than any stated margin, and it's otherwise too close to tell if one is within that margin. Signs are counted likewise. A percentage is null where the mean size is within the margin. Agreement between methods doesn't show that they're right.", "quantities": [{"quantity": "barrier for hopping, in the easiest direction, in eV", "methods_and_checks": ["Plane-wave PAW in the DFT code. Sites and paths were searched on a learned potential that was corrected to each member's first method, and were converged in every semilocal one, while any hybrid's values are single points. A barrier for hopping is the highest saddle on the lowest route that was found from the adatom's lowest site to a copy of it, less that site's energy. On flat faces, mostly of metals, r²SCAN+rVV10's barriers have a median error of 26% against 87 measurements, which misses our mark of 20%."], "members": [{"member": "Ru(0001)", "note": "Its own record lists a doubt.", "r²SCAN+rVV10": 0.064, "PBEsol": 0.062, "RPBE": 0.057}, {"member": "Ru(10-10)", "note": "Its own record lists a doubt.", "PBEsol": 0.119, "r²SCAN+rVV10": 0.144, "RPBE": 0.119}], "agreement": {"margin": 0.02, "all methods": {"on_each_member's_sign": {"agree": 2, "disagree": 0}, "on_each_pair's_order": {"agree": 1, "disagree": 0}}, "PBEsol against r²SCAN+rVV10": {"on_each_member's_sign": {"agree": 2, "disagree": 0}, "on_each_pair's_order": {"agree": 1, "disagree": 0}, "mean_difference": -0.0135, "mean_absolute_difference_as_percent_of_the_mean_size": 13.0, "mean_absolute_difference_in_changes_between_members_as_percent_of_their_mean_size": 28.7}, "RPBE against r²SCAN+rVV10": {"on_each_member's_sign": {"agree": 2, "disagree": 0}, "on_each_pair's_order": {"agree": 1, "disagree": 0}, "mean_difference": -0.016, "mean_absolute_difference_as_percent_of_the_mean_size": 15.4, "mean_absolute_difference_in_changes_between_members_as_percent_of_their_mean_size": 22.5}}}, {"quantity": "adsorption energy, in eV", "methods_and_checks": ["Plane-wave PAW in the DFT code. Sites and paths were searched on a learned potential that was corrected to each member's first method, and were converged in every semilocal one, while any hybrid's values are single points. An adsorption energy is from the clean slab and the free atom, and is negative where the atom binds. Against 26 measured adsorption energies of metal atoms, nearly all on metals, r²SCAN+rVV10's median error is 26% (0.53 eV; always guessing the measured median gives 15%), and it binds too strongly in 21. That misses our mark of 10%."], "members": [{"member": "Ru(0001)", "note": "Its own record lists a doubt.", "r²SCAN+rVV10": -2.703, "PBEsol": -2.605, "RPBE": -1.978}, {"member": "Ru(10-10)", "note": "Its own record lists a doubt.", "PBEsol": -2.875, "r²SCAN+rVV10": -3.003, "RPBE": -2.233}], "agreement": {"margin": 0.02, "all methods": {"on_each_member's_sign": {"agree": 2, "disagree": 0}, "on_each_pair's_order": {"agree": 1, "disagree": 0}}, "PBEsol against r²SCAN+rVV10": {"on_each_member's_sign": {"agree": 2, "disagree": 0}, "on_each_pair's_order": {"agree": 1, "disagree": 0}, "mean_difference": 0.113, "mean_absolute_difference_as_percent_of_the_mean_size": 4.0, "mean_absolute_difference_in_changes_between_members_as_percent_of_their_mean_size": 10.0}, "RPBE against r²SCAN+rVV10": {"on_each_member's_sign": {"agree": 2, "disagree": 0}, "on_each_pair's_order": {"agree": 1, "disagree": 0}, "mean_difference": 0.747, "mean_absolute_difference_as_percent_of_the_mean_size": 26.2, "mean_absolute_difference_in_changes_between_members_as_percent_of_their_mean_size": 15.0}}}]}